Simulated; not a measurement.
{"formula": "Tb2Al", "space_group": "Pnma", "property": "Bader charges", "method": {"name": "r²SCAN, with Bader's analysis of the density", "program": "our DFT code", "known_error": "In our tests on ten compounds of lanthanides with 4f in the core, our DFT code's charge on the lanthanide was 0.03 to 0.08 e higher than VASP's, and no other element's differed by more."}, "notes": ["Sites are numbered by element in the order of the structure's list, and are given only where an element's atoms differ by 0.05 e or more.", "A Bader charge is not an oxidation state: in a salt it's usually smaller, and in an alloy it also counts how the atoms share the space.", "Our own script averages the atoms' charges, and gives any maximum of the density on a bond between two like atoms of a non-metal or metalloid to those atoms.", "Electrons between the atoms, as in an electride, count as an atom's unless the density has a maximum there.", "The remaining notes are on the crystal's structure and ground state.", "Tb is calculated as trivalent, with its 4f electrons held in the core, so their moment and levels are left out. Its PAW file is pslibrary's, regenerated with an added f projector that was set by agreement with VASP."], "caution": "The crystal's structure or ground state is in some doubt; see the notes after the results.", "values": {"mean_charges_e": {"Tb": 0.97, "Al": -1.95}, "charges_of_unlike_sites_e": {"Tb1": 0.91, "Tb2": 1.04}, "mean_basin_volumes_Å3": {"Tb": 22.4, "Al": 34.8}}, "structure": {"cell": {"a": 6.567, "b": 5.114, "c": 9.479}, "sites": [["Tb", "4c", 0.0253, 0.25, 0.2083], ["Tb", "4c", 0.1911, 0.25, 0.5744], ["Al", "4c", 0.211, 0.25, 0.8975]], "relaxed_in": "r²SCAN", "starting_structure": "a calculated one from the Materials Project"}, "ground_state": {"method": "r²SCAN", "program": "our DFT code", "energy_above_hull_meV_per_atom": 0, "magnetic_order_without_4f_moments": "none"}, "notes_on_the_results": {"notes": ["The remaining notes are on the crystal's structure and ground state.", "Learned potentials relaxed some other structures of this formula and put them higher, and DFT didn't calculate them, so one may still be lower."]}, "run_times": {"this_property": ["Our DFT code, r²SCAN single point with Bader charges (12 atoms, 280 k-points): 14 s on 16 vCPUs (AMD EPYC)."]}}